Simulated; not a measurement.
{"formula": "Sc5HfIn4", "space_group": "P4/mmm", "property": "orbital make-up of the electronic states", "method": {"name": "r²SCAN, with Löwdin's projections of the states", "program": "our DFT code", "known_error": "In our tests on 61 crystals, our DFT code and VASP agreed within 0.05 eV on a centre and 1 point on a share nine times in ten, but another choice of orbitals often changes a share by 10 to 60% of itself, and typically moves a centre by 0.1 eV, or by 0.3 for an early metal's d and 0.7 for a metal's p."}, "notes": ["Our DFT code projects the states on free atoms' orbitals, made orthogonal by Löwdin's method, and our own script averages over energy, so counts and shares are approximate.", "A shell's centre is the mean energy of the middle 80% of its filled states, over all its element's atoms, and its marks are the means around their 10% and 90% points. Its count includes its share of the bonds, so a formally empty shell has one too.", "Energies are from the Fermi level, and states are counted down to −17 eV. A shell may have gaps between its marks, so its centre is a mean and needn't be a level. Weight in a distant band can pull a mark far out, and the centre too.", "Densities of states are of both spins, and are converged to about 5%, except beside narrow peaks and in dips. Those at the Fermi level are averaged over about 0.1 eV, so beside a steep edge they take in its tail.", "The rest of the states lies in shells that aren't named, such as most elements' outer s, or in no orbital, as between the atoms. Most metals' empty p shells aren't projected on, so their neighbours' counts and shares take in part of that weight.", "The d shell of Sc is wide enough to take in part of the neighbours' states, so its weight in the filled states and at the Fermi level can be too high.", "These states are calculated without spin–orbit coupling, which would split Hf 5d and In 5p.", "The remaining notes are on the crystal's structure and ground state.", "r²SCAN can give a metal moments that are too large, or that the real one lacks, and can choose the wrong order."], "caution": "The crystal's structure or ground state is in some doubt; see the notes after the results.", "values": {"filled_shells": {"Sc 3d": {"electrons_per_atom": 1.8, "centre_eV": -1.36, "lower_mark_eV": -4.1, "upper_mark_eV": -0.3}, "Hf 5d": {"electrons_per_atom": 3.2, "centre_eV": -1.21, "lower_mark_eV": -2.6, "upper_mark_eV": -0.3}, "In 5s": {"electrons_per_atom": 1.1, "centre_eV": -5.89, "lower_mark_eV": -8.1, "upper_mark_eV": -2.7}, "In 5p": {"electrons_per_atom": 2.5, "centre_eV": -2.54, "lower_mark_eV": -6.3, "upper_mark_eV": -0.7}}, "states_at_the_fermi_level_per_eV_per_atom": 0.57, "mean_states_per_eV_per_atom_in_ranges_from_the_fermi_level": {"−1.5 to 0 eV": 0.78, "−0.3 to 0 eV": 0.61, "0 to 0.3 eV": 0.79, "0 to 1.5 eV": 0.85}, "shares_at_the_fermi_level_percent": {"Sc 3d": 65, "Hf 5d": 14, "In 5p": 11, "In 5s": 2, "the rest": 9}, "states_at_the_fermi_level_per_eV_per_atom_of_its_element": {"Sc 3d": 0.74, "Hf 5d": 0.77, "In 5s": 0.022, "In 5p": 0.15}}, "structure": {"cell": {"a": 3.18, "c": 22.225}, "sites": [["Sc", "1a", 0, 0, 0], ["Sc", "2g", 0, 0, 0.1989], ["Sc", "2g", 0, 0, 0.398], ["Hf", "1d", 0.5, 0.5, 0.5], ["In", "2h", 0.5, 0.5, 0.0989], ["In", "2h", 0.5, 0.5, 0.2961]], "relaxed_in": "r²SCAN", "starting_structure": "a calculated one from the Alexandria database"}, "ground_state": {"method": "r²SCAN", "program": "our DFT code", "energy_above_hull_meV_per_atom": 39, "magnetic_order": "antiferromagnetic", "kind_of_order_is_decided_in_this_method": false}, "notes_on_the_results": {"notes": ["Within 1.5 eV of the Fermi level the density of states, per eV and atom and averaged over about 0.1 eV, is highest (1.09) at the upper end of that range. Within 1.5 eV of the Fermi level it is lowest (0.52) at −0.05 eV.", "The remaining notes are on the crystal's structure and ground state.", "The magnetic order is undecided, since the lowest states are too close to rank with confidence."]}, "run_times": {"this_property": ["Our DFT code, r²SCAN single point with density of states (20 atoms, 363 k-points, 1,323-point k-mesh for the density of states, spin-polarised): 2.3 min on 16 vCPUs (AMD EPYC)."]}}